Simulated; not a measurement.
{"material": "amorphous Si₀.₈B₀.₂O₁.₉ on Si", "family": "amorphous insulators on silicon, germanium and other cubic channels", "design": {"channel": "Si", "host": "Si", "guest": "B", "share": 0.2, "nitrogen": 0}, "what": "one periodic stack of amorphous Si₀.₈B₀.₂O₁.₉ and Si(001), with two interfaces", "formula": "B8O92Si120", "method": "A stack is periodic, with two abrupt interfaces on Si(001), and has no native oxide, interlayer, hydrogen or fixed charge. The insulator has just enough extra anions to take the electrons of the faces' cut bonds. The insulator was melted and quenched between the faces by the learned potential PET-MAD, with every mass set to 25 u, under restraints that keep the channel whole, its back bonds free of anions, the anions apart and the film unpolarised. Then r²SCAN relaxed it for up to about eight steps at one k-point, with the channel's inner planes held, and lined up the two sides by the potentials at their atoms. The insulator's edges are medians over 6 cells of the glass alone, which PET-MAD quenched and r²SCAN relaxed. They are from PBE0 with 1/ε∞ of exact exchange, in one snapshot of PET-MAD's zero-point and 300 K vibrations. The channel's edges are HSE06's at r²SCAN's lattice, with the valence edge raised as spin–orbit coupling raises r²SCAN's. The code is our DFT code, but for the channel's lattice and spin–orbit shift and the glass's ε∞, which are VASP's.", "check_against_measurements": {"summary": "This method failed its check, against internal photoemission from one group on 12 channels and photoemission from seven groups on silicon. Between channels, a change in the insulator's conduction edge over the channel's valence edge was 0.68 eV off (root mean square), where 0.5 was allowed and predicting no change gives 0.70. A change of insulator was 0.69 eV off for electrons, against 0.64, and 0.87 for holes, against 0.92. Without silica, both were about twice as far off as predicting no change. Against internal photoemission, the conduction edges of insulators other than silica lay 0.5 eV too low on silicon, on average, and 0.5 eV too high on germanium. Barriers for holes were 0.7 eV too high on average, and Al₂O₃'s and HfO₂'s on silicon 0.9 to 2.3 eV too high. Nine of the alloy channels weren't compared, SiGe among them. The channel's gap, which the barrier for electrons subtracts, is unchecked, as are the density, the permittivity and the bonds.", "properties": {}}, "caveats": ["The potential feels no long-range field, and it sets where the ions near the interface end up, and so the interface's dipole. Melting eight pairs again in r²SCAN moved their mean barriers by up to 0.7 eV, and the standard errors leave that out.", "A stack has a gap if r²SCAN gives it over 0.3 eV at its one k-point. The others are averaged in, and the mean is unsound if they are the majority.", "By our own rule, a cell is partly crystallised if its cations' strongest Bragg peak is over half a perfect crystal's. Glassy ones have 0.15 to 0.4 of it, and some lie between.", "The hybrid's gaps of these glasses can miss those of real films by about 2 eV either way. Silica's is 9.9 eV against a measured 8.9 (Afanas'ev and Stesmans, 2000)."], "against_photoemission": "This very pair wasn't compared. In the check's SiO₂ on Si, the insulator's conduction edge over the channel's valence edge is 0.11 eV below the median of 3 series of measurements (whose values span 0.2 eV), and the barrier for holes is 1.13 eV above the median of 5 series of measurements (whose values span 0.5 eV). This design may miss by another amount.", "this_stack": {"electron_barrier_ev": 2.411, "hole_barrier_ev": 6.593, "r2scan_gap_at_one_k_point_ev": 0.411}, "mean_of_all_stacks": {"electron_barrier_ev": 3.015, "hole_barrier_ev": 5.987, "percent_with_a_gap": 100.0}, "partly_crystallised": false, "strongest_bragg_peak_of_the_cations": 0.26, "mean_atom_of_the_channel_faces": {"bonds_to_insulator_anions": 2.125, "bonds_to_insulator_cations": 0.062, "bonds_along_the_face": 0.0, "share_with_under_four_bonds": 0.0}, "largest_force_left_ev_angstrom": 0.11, "quench_ps": 13.8, "structure_from_learned_potential": {"lattice_angstrom": [[10.88, 0.0, 0.0], [0.0, 10.88, 0.0], [0.0, 0.0, 30.207]], "sites_fractional": [["Si", 0.9986, 0.9944, 0.4523], ["Si", 0.2216, 0.2084, 0.4437], ["Si", 0.985, 0.4554, 0.4542], ["Si", 0.2882, 0.7842, 0.4524], ["Si", 0.5004, 0.9915, 0.4532], ["Si", 0.7581, 0.2696, 0.4433], ["Si", 0.5023, 0.5136, 0.4465], ["Si", 0.8316, 0.7497, 0.4721], ["Si", 0.128, 0.3678, 0.4042], ["Si", 0.3859, 0.1218, 0.4048], ["Si", 0.1307, 0.8746, 0.4079], ["Si", 0.3738, 0.6355, 0.404], ["Si", 0.627, 0.389, 0.4014], ["Si", 0.8758, 0.121, 0.4059], ["Si", 0.6183, 0.8928, 0.4], ["Si", 0.8891, 0.6211, 0.4119], ["Si", 0.9976, 0.2483, 0.3599], ["Si", 0.2526, 0.9988, 0.3608], ["Si", 0.0052, 0.748, 0.3631], ["Si", 0.2495, 0.5021, 0.3611], ["Si", 0.5023, 0.2545, 0.3601], ["Si", 0.7548, 0.0038, 0.3589], ["Si", 0.5029, 0.7529, 0.3594], ["Si", 0.7594, 0.5097, 0.3607], ["Si", 0.125, 0.125, 0.3151], ["Si", 0.375, 0.375, 0.3151], ["Si", 0.125, 0.625, 0.3151], ["Si", 0.375, 0.875, 0.3151], ["Si", 0.625, 0.125, 0.3151], ["Si", 0.875, 0.375, 0.3151], ["Si", 0.625, 0.625, 0.3151], ["Si", 0.875, 0.875, 0.3151], ["Si", 0.0, 0.0, 0.2701], ["Si", 0.25, 0.25, 0.2701], ["Si", 0.0, 0.5, 0.2701], ["Si", 0.25, 0.75, 0.2701], ["Si", 0.5, 0.0, 0.2701], ["Si", 0.75, 0.25, 0.2701], ["Si", 0.5, 0.5, 0.2701], ["Si", 0.75, 0.75, 0.2701], ["Si", 0.125, 0.375, 0.2251], ["Si", 0.375, 0.125, 0.2251], ["Si", 0.125, 0.875, 0.2251], ["Si", 0.375, 0.625, 0.2251], ["Si", 0.625, 0.375, 0.2251], ["Si", 0.875, 0.125, 0.2251], ["Si", 0.625, 0.875, 0.2251], ["Si", 0.875, 0.625, 0.2251], ["Si", 0.0, 0.25, 0.1801], ["Si", 0.25, 0.0, 0.1801], ["Si", 0.0, 0.75, 0.1801], ["Si", 0.25, 0.5, 0.1801], ["Si", 0.5, 0.25, 0.1801], ["Si", 0.75, 0.0, 0.1801], ["Si", 0.5, 0.75, 0.1801], ["Si", 0.75, 0.5, 0.1801], ["Si", 0.125, 0.125, 0.1351], ["Si", 0.375, 0.375, 0.1351], ["Si", 0.125, 0.625, 0.1351], ["Si", 0.375, 0.875, 0.1351], ["Si", 0.625, 0.125, 0.1351], ["Si", 0.875, 0.375, 0.1351], ["Si", 0.625, 0.625, 0.1351], ["Si", 0.875, 0.875, 0.1351], ["Si", 0.0005, 0.0022, 0.0875], ["Si", 0.2483, 0.2463, 0.0893], ["Si", 0.0029, 0.5021, 0.0874], ["Si", 0.2481, 0.7466, 0.0858], ["Si", 0.4933, 0.0027, 0.0932], ["Si", 0.7515, 0.2507, 0.0905], ["Si", 0.4989, 0.5032, 0.0887], ["Si", 0.754, 0.7452, 0.0896], ["Si", 0.1242, 0.3674, 0.0425], ["Si", 0.3825, 0.1288, 0.0455], ["Si", 0.1252, 0.881, 0.0399], ["Si", 0.3715, 0.6135, 0.0383], ["Si", 0.6287, 0.3777, 0.0464], ["Si", 0.8704, 0.1267, 0.0427], ["Si", 0.6078, 0.8636, 0.0529], ["Si", 0.8821, 0.6318, 0.04], ["Si", 0.9713, 0.2757, 0.9959], ["Si", 0.2873, 0.9822, 0.0001], ["Si", 0.0039, 0.7594, 0.9895], ["Si", 0.2808, 0.444, 0.9958], ["Si", 0.5168, 0.2503, 0.9983], ["Si", 0.7008, 0.0166, 0.0134], ["Si", 0.4824, 0.7662, 0.9977], ["Si", 0.7691, 0.484, 0.0001], ["O", 0.8531, 0.5678, 0.6553], ["O", 0.5377, 0.6123, 0.7537], ["O", 0.4875, 0.3804, 0.7658], ["Si", 0.7652, 0.6755, 0.6726], ["O", 0.0782, 0.4366, 0.7389], ["Si", 0.7051, 0.4875, 0.8499], ["O", 0.378, 0.8698, 0.6715], ["O", 0.911, 0.9932, 0.7162], ["O", 0.0471, 0.8916, 0.6584], ["O", 0.6513, 0.6116, 0.8746], ["Si", 0.3391, 0.9519, 0.6276], ["O", 0.6862, 0.759, 0.4851], ["O", 0.6469, 0.4463, 0.7048], ["O", 0.9002, 0.1335, 0.7893], ["O", 0.9296, 0.8202, 0.946], ["O", 0.4183, 0.3939, 0.4611], ["O", 0.9262, 0.2075, 0.8636], ["Si", 0.527, 0.3592, 0.9084], ["O", 0.4417, 0.5201, 0.671], ["Si", 0.0105, 0.6999, 0.5515], ["Si", 0.5287, 0.2886, 0.6022], ["O", 0.9912, 0.0557, 0.5927], ["Si", 0.5823, 0.949, 0.7682], ["Si", 0.374, 0.2115, 0.6731], ["O", 0.3192, 0.7659, 0.5492], ["O", 0.6331, 0.3704, 0.8699], ["O", 0.4429, 0.1776, 0.8086], ["O", 0.9741, 0.7594, 0.7293], ["B", 0.4324, 0.8145, 0.5592], ["Si", 0.6569, 0.9894, 0.8605], ["O", 0.9535, 0.2272, 0.5322], ["O", 0.5617, 0.0404, 0.4996], ["O", 0.2333, 0.8612, 0.8973], ["O", 0.44, 0.9081, 0.5904], ["O", 0.0193, 0.451, 0.5075], ["Si", 0.161, 0.448, 0.784], ["O", 0.8698, 0.0553, 0.9281], ["O", 0.0226, 0.2308, 0.9469], ["O", 0.5624, 0.8177, 0.7344], ["O", 0.5095, 0.231, 0.6515], ["O", 0.2887, 0.3309, 0.6624], ["Si", 0.8502, 0.0114, 0.7644], ["O", 0.7273, 0.9176, 0.9736], ["O", 0.3053, 0.0736, 0.8671], ["O", 0.7345, 0.8918, 0.8897], ["O", 0.5999, 0.1986, 0.5688], ["O", 0.4162, 0.2816, 0.8859], ["Si", 0.9562, 0.5031, 0.6247], ["Si", 0.9773, 0.1401, 0.9082], ["O", 0.7819, 0.0592, 0.5421], ["O", 0.2593, 0.3367, 0.7861], ["Si", 0.1606, 0.5954, 0.9256], ["O", 0.8638, 0.3698, 0.4536], ["O", 0.0471, 0.5832, 0.8911], ["Si", 0.4088, 0.862, 0.7228], ["O", 0.374, 0.2012, 0.7259], ["O", 0.6025, 0.1168, 0.9975], ["O", 0.1182, 0.107, 0.4502], ["Si", 0.2775, 0.4034, 0.5713], ["O", 0.1209, 0.804, 0.7951], ["O", 0.6938, 0.4798, 0.7957], ["Si", 0.2488, 0.7274, 0.7919], ["B", 0.8594, 0.1476, 0.8325], ["O", 0.6349, 0.6396, 0.6496], ["Si", 0.5985, 0.6014, 0.926], ["O", 0.7113, 0.5485, 0.9556], ["O", 0.5437, 0.7231, 0.9495], ["O", 0.3293, 0.7675, 0.8343], ["O", 0.6924, 0.2338, 0.4898], ["O", 0.8234, 0.8093, 0.6631], ["O", 0.7494, 0.092, 0.8414], ["Si", 0.3883, 0.2729, 0.7727], ["O", 0.5369, 0.7698, 0.5403], ["O", 0.9142, 0.4004, 0.5888], ["O", 0.3942, 0.3118, 0.58], ["Si", 0.063, 0.9311, 0.6073], ["Si", 0.9788, 0.7735, 0.7838], ["B", 0.3308, 0.375, 0.492], ["Si", 0.3054, 0.4797, 0.6582], ["O", 0.4899, 0.499, 0.9219], ["O", 0.7024, 0.019, 0.752], ["O", 0.2101, 0.9344, 0.6027], ["O", 0.1326, 0.6836, 0.5214], ["O", 0.0628, 0.4377, 0.8233], ["O", 0.8801, 0.8793, 0.4542], ["O", 0.8492, 0.4777, 0.8602], ["Si", 0.429, 0.1505, 0.8616], ["O", 0.3067, 0.4624, 0.5231], ["O", 0.2807, 0.5141, 0.6069], ["O", 0.0431, 0.4389, 0.6611], ["O", 0.5422, 0.0664, 0.8802], ["O", 0.2277, 0.5815, 0.7873], ["O", 0.6007, 0.417, 0.6143], ["Si", 0.9769, 0.5398, 0.847], ["O", 0.5803, 0.2841, 0.9491], ["O", 0.5958, 0.9113, 0.8188], ["O", 0.9449, 0.6523, 0.812], ["O", 0.2146, 0.4719, 0.9474], ["B", 0.6142, 0.698, 0.739], ["O", 0.2741, 0.6511, 0.8969], ["Si", 0.9389, 0.8632, 0.6923], ["O", 0.3179, 0.7722, 0.7469], ["B", 0.1063, 0.4753, 0.6979], ["O", 0.447, 0.9872, 0.7493], ["O", 0.1443, 0.3387, 0.5709], ["O", 0.2109, 0.5458, 0.6914], ["B", 0.2444, 0.7341, 0.5153], ["O", 0.543, 0.5958, 0.4901], ["O", 0.8853, 0.8888, 0.7936], ["Si", 0.5844, 0.4996, 0.6589], ["Si", 0.5969, 0.472, 0.7555], ["O", 0.3996, 0.8852, 0.4638], ["O", 0.8713, 0.383, 0.9829], ["O", 0.246, 0.0464, 0.9533], ["Si", 0.821, 0.9164, 0.9334], ["O", 0.7321, 0.6801, 0.7261], ["O", 0.017, 0.605, 0.5925], ["O", 0.3283, 0.0894, 0.6476], ["O", 0.0817, 0.0476, 0.8905], ["B", 0.5872, 0.706, 0.5056], ["Si", 0.9303, 0.084, 0.5442], ["Si", 0.6588, 0.13, 0.5261], ["O", 0.2668, 0.2669, 0.4915], ["O", 0.0051, 0.8317, 0.5745], ["B", 0.2816, 0.7622, 0.8768], ["O", 0.3819, 0.8721, 0.9842], ["Si", 0.2192, 0.0072, 0.9029], ["Si", 0.0079, 0.3552, 0.5494], ["O", 0.9976, 0.0034, 0.5072], ["O", 0.8959, 0.6928, 0.5171], ["O", 0.1129, 0.6794, 0.9661], ["O", 0.3862, 0.3419, 0.9873]]}, "structure_after_r2scan": {"lattice_angstrom": [[10.88, 0.0, 0.0], [0.0, 10.88, 0.0], [0.0, 0.0, 30.207]], "sites_fractional": [["Si", 0.0027, 0.9941, 0.4535], ["Si", 0.2237, 0.2082, 0.4447], ["Si", 0.9867, 0.4541, 0.4549], ["Si", 0.29, 0.7843, 0.4529], ["Si", 0.5024, 0.9871, 0.4543], ["Si", 0.7614, 0.2716, 0.4444], ["Si", 0.5063, 0.5117, 0.4466], ["Si", 0.8347, 0.747, 0.4719], ["Si", 0.1297, 0.3678, 0.4045], ["Si", 0.3892, 0.1209, 0.4054], ["Si", 0.1337, 0.8754, 0.4087], ["Si", 0.3762, 0.6349, 0.4053], ["Si", 0.6306, 0.3878, 0.4017], ["Si", 0.8776, 0.1217, 0.4075], ["Si", 0.622, 0.8907, 0.401], ["Si", 0.8921, 0.6207, 0.4113], ["Si", 0.9977, 0.2483, 0.3603], ["Si", 0.2542, 0.9993, 0.3611], ["Si", 0.0074, 0.7499, 0.363], ["Si", 0.2509, 0.5029, 0.3613], ["Si", 0.5038, 0.2546, 0.3604], ["Si", 0.7563, 0.0051, 0.3599], ["Si", 0.5034, 0.753, 0.3599], ["Si", 0.7606, 0.5095, 0.3606], ["Si", 0.125, 0.125, 0.3151], ["Si", 0.375, 0.375, 0.3151], ["Si", 0.125, 0.625, 0.3151], ["Si", 0.375, 0.875, 0.3151], ["Si", 0.625, 0.125, 0.3151], ["Si", 0.875, 0.375, 0.3151], ["Si", 0.625, 0.625, 0.3151], ["Si", 0.875, 0.875, 0.3151], ["Si", 0.0, 0.0, 0.2701], ["Si", 0.25, 0.25, 0.2701], ["Si", 0.0, 0.5, 0.2701], ["Si", 0.25, 0.75, 0.2701], ["Si", 0.5, 0.0, 0.2701], ["Si", 0.75, 0.25, 0.2701], ["Si", 0.5, 0.5, 0.2701], ["Si", 0.75, 0.75, 0.2701], ["Si", 0.125, 0.375, 0.2251], ["Si", 0.375, 0.125, 0.2251], ["Si", 0.125, 0.875, 0.2251], ["Si", 0.375, 0.625, 0.2251], ["Si", 0.625, 0.375, 0.2251], ["Si", 0.875, 0.125, 0.2251], ["Si", 0.625, 0.875, 0.2251], ["Si", 0.875, 0.625, 0.2251], ["Si", 0.0, 0.25, 0.1801], ["Si", 0.25, 0.0, 0.1801], ["Si", 0.0, 0.75, 0.1801], ["Si", 0.25, 0.5, 0.1801], ["Si", 0.5, 0.25, 0.1801], ["Si", 0.75, 0.0, 0.1801], ["Si", 0.5, 0.75, 0.1801], ["Si", 0.75, 0.5, 0.1801], ["Si", 0.125, 0.125, 0.1351], ["Si", 0.375, 0.375, 0.1351], ["Si", 0.125, 0.625, 0.1351], ["Si", 0.375, 0.875, 0.1351], ["Si", 0.625, 0.125, 0.1351], ["Si", 0.875, 0.375, 0.1351], ["Si", 0.625, 0.625, 0.1351], ["Si", 0.875, 0.875, 0.1351], ["Si", 0.9997, 0.0031, 0.0884], ["Si", 0.2451, 0.2478, 0.09], ["Si", 0.0001, 0.5031, 0.0883], ["Si", 0.2457, 0.748, 0.0867], ["Si", 0.493, 0.0017, 0.0932], ["Si", 0.7504, 0.251, 0.0905], ["Si", 0.4964, 0.5055, 0.0896], ["Si", 0.7523, 0.746, 0.0907], ["Si", 0.117, 0.3667, 0.0438], ["Si", 0.3758, 0.1272, 0.0465], ["Si", 0.1207, 0.8805, 0.0408], ["Si", 0.3662, 0.6153, 0.0397], ["Si", 0.6231, 0.3789, 0.0479], ["Si", 0.8693, 0.1229, 0.043], ["Si", 0.6076, 0.8605, 0.0531], ["Si", 0.877, 0.6317, 0.0415], ["Si", 0.965, 0.2744, 0.9974], ["Si", 0.2821, 0.9799, 0.002], ["Si", 0.9943, 0.761, 0.9925], ["Si", 0.272, 0.4477, 0.9992], ["Si", 0.5064, 0.2511, 0.0024], ["Si", 0.6973, 0.0165, 0.0145], ["Si", 0.4779, 0.7651, 0.9994], ["Si", 0.7635, 0.4833, 0.003], ["O", 0.8467, 0.5599, 0.6541], ["O", 0.5399, 0.6057, 0.7547], ["O", 0.4836, 0.3751, 0.7681], ["Si", 0.7644, 0.6693, 0.6732], ["O", 0.07, 0.4483, 0.7409], ["Si", 0.7011, 0.4804, 0.8527], ["O", 0.3687, 0.8541, 0.6711], ["O", 0.9169, 0.9853, 0.7155], ["O", 0.0506, 0.884, 0.6572], ["O", 0.6453, 0.6041, 0.8767], ["Si", 0.3408, 0.9404, 0.6267], ["O", 0.6893, 0.7546, 0.4851], ["O", 0.6489, 0.4368, 0.7074], ["O", 0.9016, 0.1245, 0.7884], ["O", 0.9112, 0.8231, 0.9513], ["O", 0.4233, 0.3927, 0.4624], ["O", 0.9197, 0.2042, 0.8626], ["Si", 0.5199, 0.3508, 0.9097], ["O", 0.4442, 0.4986, 0.6725], ["Si", 0.0113, 0.6979, 0.551], ["Si", 0.5342, 0.2868, 0.6017], ["O", 0.9939, 0.0539, 0.5935], ["Si", 0.5841, 0.9428, 0.7648], ["Si", 0.3746, 0.2042, 0.6713], ["O", 0.3276, 0.7548, 0.5489], ["O", 0.6344, 0.3626, 0.8744], ["O", 0.4291, 0.1684, 0.8069], ["O", 0.978, 0.7517, 0.7282], ["B", 0.4397, 0.8035, 0.5593], ["Si", 0.6535, 0.9855, 0.858], ["O", 0.961, 0.2254, 0.5325], ["O", 0.5647, 0.0367, 0.5007], ["O", 0.2208, 0.8599, 0.8997], ["O", 0.4445, 0.8957, 0.5915], ["O", 0.0279, 0.4515, 0.5083], ["Si", 0.1579, 0.4485, 0.7851], ["O", 0.8636, 0.0545, 0.9274], ["O", 0.0122, 0.2332, 0.9471], ["O", 0.5623, 0.8089, 0.7327], ["O", 0.51, 0.2287, 0.6508], ["O", 0.2838, 0.3188, 0.66], ["Si", 0.852, 0.0036, 0.7628], ["O", 0.7033, 0.9329, 0.9694], ["O", 0.3015, 0.0679, 0.8691], ["O", 0.7312, 0.8893, 0.8877], ["O", 0.6029, 0.1934, 0.5694], ["O", 0.4126, 0.2788, 0.8829], ["Si", 0.9562, 0.5019, 0.6244], ["Si", 0.9698, 0.1415, 0.9084], ["O", 0.7863, 0.0605, 0.5427], ["O", 0.2526, 0.3341, 0.7833], ["Si", 0.151, 0.5961, 0.9277], ["O", 0.8632, 0.3725, 0.4591], ["O", 0.0395, 0.5829, 0.8923], ["Si", 0.4076, 0.8535, 0.7216], ["O", 0.374, 0.1987, 0.7243], ["O", 0.6046, 0.1264, 0.0064], ["O", 0.1201, 0.1088, 0.4535], ["Si", 0.2821, 0.4062, 0.5708], ["O", 0.1185, 0.7995, 0.7953], ["O", 0.688, 0.4702, 0.7986], ["Si", 0.2481, 0.7255, 0.7941], ["B", 0.8571, 0.1419, 0.831], ["O", 0.6297, 0.6333, 0.6537], ["Si", 0.5908, 0.5944, 0.928], ["O", 0.703, 0.5437, 0.9581], ["O", 0.5357, 0.7168, 0.9511], ["O", 0.3229, 0.7689, 0.8373], ["O", 0.693, 0.2341, 0.4906], ["O", 0.824, 0.8024, 0.6635], ["O", 0.7455, 0.0882, 0.8387], ["Si", 0.382, 0.2686, 0.7713], ["O", 0.5469, 0.7605, 0.5423], ["O", 0.9213, 0.396, 0.5892], ["O", 0.4016, 0.3181, 0.5798], ["Si", 0.0646, 0.9276, 0.6061], ["Si", 0.9779, 0.7658, 0.7827], ["B", 0.3329, 0.3769, 0.4921], ["Si", 0.3064, 0.4674, 0.6584], ["O", 0.4837, 0.4907, 0.9235], ["O", 0.7049, 0.0121, 0.7494], ["O", 0.2119, 0.9297, 0.6014], ["O", 0.1369, 0.6826, 0.5237], ["O", 0.0636, 0.4346, 0.8256], ["O", 0.884, 0.8788, 0.4568], ["O", 0.8463, 0.4739, 0.8612], ["Si", 0.4228, 0.1453, 0.8601], ["O", 0.3088, 0.4663, 0.5229], ["O", 0.2823, 0.5128, 0.6084], ["O", 0.0441, 0.447, 0.6623], ["O", 0.5384, 0.0622, 0.8773], ["O", 0.2293, 0.579, 0.7909], ["O", 0.6116, 0.411, 0.6159], ["Si", 0.9738, 0.536, 0.8479], ["O", 0.5593, 0.2687, 0.9505], ["O", 0.5947, 0.9073, 0.8157], ["O", 0.9437, 0.6458, 0.8115], ["O", 0.2041, 0.4745, 0.9508], ["B", 0.616, 0.6898, 0.7388], ["O", 0.2654, 0.6513, 0.8993], ["Si", 0.9426, 0.8555, 0.691], ["O", 0.3213, 0.7693, 0.75], ["B", 0.1068, 0.4776, 0.6995], ["O", 0.4504, 0.982, 0.7451], ["O", 0.1503, 0.3384, 0.572], ["O", 0.2201, 0.5329, 0.6946], ["B", 0.2488, 0.7308, 0.515], ["O", 0.5487, 0.5888, 0.4914], ["O", 0.8828, 0.8799, 0.7921], ["Si", 0.5878, 0.4891, 0.6609], ["Si", 0.595, 0.4639, 0.7573], ["O", 0.3995, 0.8852, 0.4676], ["O", 0.8643, 0.3817, 0.9857], ["O", 0.2402, 0.0455, 0.9552], ["Si", 0.8082, 0.9188, 0.9336], ["O", 0.7351, 0.6745, 0.7273], ["O", 0.0143, 0.6068, 0.5934], ["O", 0.3368, 0.0761, 0.6484], ["O", 0.0767, 0.0505, 0.8918], ["B", 0.5934, 0.6991, 0.5061], ["Si", 0.9348, 0.0829, 0.5444], ["Si", 0.662, 0.128, 0.5257], ["O", 0.2671, 0.2701, 0.4924], ["O", 0.0024, 0.8297, 0.5741], ["B", 0.2719, 0.7622, 0.8793], ["O", 0.3809, 0.8741, 0.9857], ["Si", 0.2122, 0.0066, 0.9049], ["Si", 0.0153, 0.3536, 0.5492], ["O", 0.0038, 0.9996, 0.5088], ["O", 0.8971, 0.687, 0.5171], ["O", 0.1007, 0.6837, 0.9666], ["O", 0.3781, 0.3473, 0.9913]]}, "definitions": "The barrier for holes is the channel's valence edge less the insulator's, and that for electrons is the insulator's conduction edge less the channel's. By our own rule, the glass's valence edge passes over one filled level for every 20 anions, which in oxides usually puts it 0.2 to 0.7 eV under the highest, and with nitrogen can put it further. Its conduction edge passes over up to as many empty levels that are spread over fewer than ten atoms.", "run_times": ["r²SCAN and HSE06 on the channel's crystal in our DFT code (8 atoms): 26 s on 16 vCPUs (Intel Xeon).", "melt, quench and vibrations of the glass with PET-MAD, 6 runs (116 atoms): 1,017 to 2,958 s each on 4 vCPUs (AMD EPYC, Intel Xeon).", "r²SCAN relaxation of the glass in our DFT code, 6 runs (116 atoms): 87 to 425 s each on 16 vCPUs (AMD EPYC, Intel Xeon).", "levels of the glass in our DFT code, once with HSE06 and twice with dielectric-dependent PBE0, 6 runs (116 atoms): 215 to 599 s each on 16 vCPUs (AMD EPYC, Intel Xeon).", "melt and quench of the insulator on the channel with PET-MAD, 10 runs (220 atoms): 550 to 1,357 s each on 16 vCPUs (AMD EPYC, Intel Xeon).", "r²SCAN relaxation of the stack in our DFT code, 10 runs (220 atoms): 122 to 231 s each on 16 vCPUs (Intel Xeon)."]}